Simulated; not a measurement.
{"reaction": "P(SMe)3 → P(SMe)2 + SMe", "what": "Loss of SMe from tris(methanethiolato)phosphine as a radical, in the gas", "ligands": {"SMe": "methanethiolato"}, "about": "Each species is calculated as one uncharged molecule in vacuum, in its lowest form found, whatever its form in a real solid, liquid or vapour. Molecules are chosen to fill series, and some have never been made.", "series": ["Loss of SMe from M(SMe)3 as a radical, in the gas", "Loss of X from PX3 as a radical, in the gas", "Loss of SMe from P(SMe)Z2 as a radical, in the gas"], "method": {"program": "The DFT code, in Gaussian basis sets, with all electrons and scalar relativity (X2C).", "structures": "Shapes, conformers and spins were searched with the learned potential OrbMol-v2. The lowest few of each spin were then relaxed in PBE0-D3(BJ), which also gave the harmonic vibrations. That used x2c-TZVPPall on C and H, and the energies' basis on other atoms.", "energies": "Single points on those structures, each with a search for lower electronic states, in x2c-TZVPPall (quadruple zeta from K on) with added diffuse functions, and with no counterpoise correction. Open shells are unrestricted, and so is a singlet where that lowers it. Each species has the spin that is lowest in ωB97M-V, which is the main method. ωB97M(2) is a double hybrid.", "CCSD(T)": "On restricted Hartree–Fock orbitals, in x2c-TZVPPall, plus MP2's change on going to x2c-QZVPPall with added diffuse functions. Hf to Hg instead have cc-pwCVTZ-PP and cc-pwCVQZ-PP, with core potentials. The valence is correlated, with any shells just under it, and the rest is frozen. It isn't extrapolated to a complete basis.", "thermal_terms": "An ideal gas at 1 bar, of rigid rotors with PBE0-D3(BJ)'s unscaled harmonic vibrations. The entropy of modes under about 100 cm⁻¹ is damped by Grimme's formula. Only one conformer counts, so entropies and free energies of floppy molecules are rough. All the methods share these terms, and the spin–orbit shift.", "charges_and_bond_orders": "Intrinsic charges and spin populations come from the DFT code's own form of intrinsic atomic orbitals, and bond orders are Wiberg–Mayer indices in similar orbitals.", "spin_orbit_coupling": "Only degenerate radicals' first-order lowering is counted, from their PBE0 orbitals, or for a free atom from the DFT code's built-in PBE atom."}, "check_against_measurements": "This reaction counts as unchecked, as the check had too few cases like it. On 36 measured main-group bond enthalpies (nearly all to H, halogens or alkyls, and none of them to Ga or In), ωB97M-V is off by a mean of 10 kJ/mol (3.1%), and passes the marks that were set beforehand.", "check_of_the_search": "Of 139 random reactions that were searched again, with 2.5 times the effort and other random starts, 0 of 263 species and 2 of 32 saddles came out over 4 kJ/mol lower. The largest fall in a barrier was 41 kJ/mol (13%). The reaction enthalpies moved by a mean of 0.1 kJ/mol (0.04%). That leaves out 1 whose repeat hadn't ended.", "products_less_reactants": {"enthalpy_at_298_K_kJ_per_mol": {"ωB97M-V": 257.0, "PBE0-D3(BJ)": 251.9, "r²SCAN-D4": 241.4, "ωB97M(2)": 258.9, "CCSD(T)": 252.3}, "agreement": "The 5 values agree on its sign. They span 17 kJ/mol, or 7% of ωB97M-V's.", "its_parts_kJ_per_mol": {"ωB97M-V electronic energy": 269.0, "spin–orbit shift": -2.2, "PBE0-D3(BJ) zero-point energy": -11.7, "heating to 298 K": 2.0}, "PBE0-D3(BJ)_entropy_at_298_K_J_per_mol_K": 176, "ωB97M-V_Gibbs_energy_at_1_bar_kJ_per_mol": {"298 K": 204, "500 K": 168, "700 K": 132}, "D3(BJ)_dispersion's_part_of_PBE0's_value_kJ_per_mol": 18.6}, "the_broken_bond_in_PBE0-D3(BJ)": {"ligand": "SMe", "distances_Å": {"P–S": 2.114}, "bond_order": 0.97, "relaxed_force_constant_N_per_m": 193, "ligand's_intrinsic_charge_e": -0.12, "ligand's_Bader_charge_e": -0.33, "electronic_energy_to_part_the_unrelaxed_fragments_kJ_per_mol": 267, "their_relaxation_afterwards_kJ_per_mol": {"the rest": -3, "the ligand": -1}}, "ceilings_on_the_rate": {"method": "A rough ceiling, as no path was searched: the equilibrium constant, times the rate at which the two products would rejoin if every collision of hard spheres 5 Å across did so, and at most kT/h. A barrier to rejoining, a change of spin or the need to line up makes the real rate lower, perhaps by powers of ten. It's the forward rate alone, in the high-pressure limit, so a small molecule at a reactor's pressure can be far slower, and a surface far faster. The rates aren't checked against measurements, and an error of 10 kJ/mol changes one 8-fold at 300 °C. The methods share their entropies, whose error can be tenfold too, and isn't in the spread.", "200 °C": {"log10_of_the_rate_per_s": {"ωB97M-V": -9.3, "PBE0-D3(BJ)": -8.7, "r²SCAN-D4": -7.5, "ωB97M(2)": -9.5, "CCSD(T)": -8.7}, "spread_across_methods_in_powers_of_ten": 1.9, "in_ωB97M-V": {"set_by": "the products' parting", "ΔH_kJ_per_mol": 256, "log10_of_the_prefactor_of_exp(−ΔH/RT)_per_s": 19.0}}, "300 °C": {"log10_of_the_rate_per_s": {"ωB97M-V": -4.3, "PBE0-D3(BJ)": -3.9, "r²SCAN-D4": -2.9, "ωB97M(2)": -4.5, "CCSD(T)": -3.9}, "spread_across_methods_in_powers_of_ten": 1.6, "in_ωB97M-V": {"set_by": "the products' parting", "ΔH_kJ_per_mol": 255, "log10_of_the_prefactor_of_exp(−ΔH/RT)_per_s": 18.9}}, "400 °C": {"log10_of_the_rate_per_s": {"ωB97M-V": -0.9, "PBE0-D3(BJ)": -0.5, "r²SCAN-D4": 0.3, "ωB97M(2)": -1.0, "CCSD(T)": -0.5}, "spread_across_methods_in_powers_of_ten": 1.4, "in_ωB97M-V": {"set_by": "the products' parting", "ΔH_kJ_per_mol": 254, "log10_of_the_prefactor_of_exp(−ΔH/RT)_per_s": 18.8}}}, "species": [{"species": "P(SMe)3", "name": "tris(methanethiolato)phosphine", "formula": "C3H9PS3", "spin": "singlet", "starts_relaxed": {"by the learned potential": 40, "by DFT, until clearly higher": 3}, "in_PBE0-D3(BJ)": {"bonds_to_the_centre": [{"ligand": "SMe", "count": 3, "distances_Å": {"P–S": 2.112}, "bond_order": 0.97, "relaxed_force_constant_N_per_m": 217, "ligand's_intrinsic_charge_e": -0.1}], "angles_degrees": {"S–P–S": [94, 105]}, "centre's_charge_e": {"intrinsic": 0.33, "Bader": 0.93}, "dipole_moment_D": 0.74, "highest_filled_level_eV": -6.47, "orbital_gap_eV": 5.8, "zero_point_energy_kJ_per_mol": 312.3, "entropy_at_298_K_J_per_mol_K": 451, "strongest_harmonic_infrared_bands_[cm⁻¹,km/mol]": [[449, 35], [495, 43], [525, 39], [1474, 34], [3061, 58]], "atoms_Å": "P 0.000 0.000 0.000; C 0.494 0.385 -2.883; S 0.626 -1.014 -1.744; H 1.153 1.197 -2.580; H -0.536 0.735 -2.940; H 0.802 0.014 -3.860; C 0.004 -0.827 2.832; S 0.368 -1.651 1.264; H 0.162 -1.571 3.612; H 0.676 0.014 2.994; H -1.032 -0.494 2.857; C -2.632 -1.552 -0.555; S -2.104 0.125 -0.154; H -2.335 -2.237 0.238; H -3.717 -1.531 -0.640; H -2.191 -1.866 -1.500"}}, {"species": "P(SMe)2", "name": "bis(methanethiolato)phosphorus", "formula": "C2H6PS2", "spin": "doublet", "⟨S²⟩_in_ωB97M-V": 0.754, "starts_relaxed": {"by the learned potential": 32, "by DFT, until clearly higher": 2}, "in_PBE0-D3(BJ)": {"bonds_to_the_centre": [{"ligand": "SMe", "count": 2, "distances_Å": {"P–S": 2.086}, "bond_order": 1.15, "relaxed_force_constant_N_per_m": 251, "ligand's_intrinsic_charge_e": -0.04}], "angles_degrees": {"S–P–S": [96]}, "centre's_charge_e": {"intrinsic": 0.08, "Bader": 0.66}, "centre's_intrinsic_spin_population": 0.74, "dipole_moment_D": 1.23, "highest_filled_level_eV": -5.17, "orbital_gap_eV": 2.85, "zero_point_energy_kJ_per_mol": 207.3, "entropy_at_298_K_J_per_mol_K": 383, "strongest_harmonic_infrared_bands_[cm⁻¹,km/mol]": [[515, 51], [1343, 13], [1460, 21], [1470, 23], [3064, 43]], "atoms_Å": "P 0.000 0.000 0.000; C 1.376 -1.293 -2.288; S 1.870 -0.263 -0.885; H 2.297 -1.602 -2.781; H 0.843 -2.181 -1.950; H 0.762 -0.728 -2.985; C -0.753 1.688 2.320; S 0.490 1.759 1.008; H -1.755 1.603 1.903; H -0.554 0.859 2.996; H -0.676 2.628 2.866"}}, {"species": "SMe", "name": "methanethiyl radical", "formula": "CH3S", "smiles": "C[S]", "spin": "doublet", "⟨S²⟩_in_ωB97M-V": 0.753}], "run_times": ["search over shapes, conformers and spins, with the learned potential OrbMol-v2, 3 runs (5 to 16 atoms): 11 to 58 s each on 4 vCPUs (AMD EPYC, Intel Xeon).", "PBE0-D3(BJ) relaxations and vibrations, in the DFT code (16 atoms): 137 s on 8 vCPUs (AMD EPYC).", "single points in four functionals, with PBE0's charges and bond orders, in the DFT code (16 atoms): 90 s on 8 vCPUs (AMD EPYC).", "PBE0-D3(BJ) relaxations and vibrations, in the DFT code, 2 runs (5 to 11 atoms): 32 to 139 s each on 4 vCPUs (AMD EPYC).", "single points in four functionals, with PBE0's charges and bond orders, in the DFT code, 2 runs (5 to 11 atoms): 24 to 80 s each on 4 vCPUs (AMD EPYC).", "CCSD(T) in a triple-zeta basis, and MP2 in a quadruple-zeta one, in the DFT code, 2 runs (11 to 16 atoms): 78 to 194 s each on 16 vCPUs (AMD EPYC, Intel Xeon).", "CCSD(T) in a triple-zeta basis, and MP2 in a quadruple-zeta one, in the DFT code (5 atoms): 15 s on 4 vCPUs (AMD EPYC).", "PBE0-D3(BJ) single points of the two unrelaxed fragments, in the DFT code (11 atoms): 11 s on 4 vCPUs (AMD EPYC)."]}